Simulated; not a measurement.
{"series": "Core levels after adsorption of Hf(NMe2)4 on hydroxylated crystalline oxides", "what_changes": "the oxide", "about": "These values are gathered from the members' own records, and the series may have further members that aren't given here. A pair of members is compared in the methods that have both. The methods disagree on it if two put it in opposite orders, each by more than any stated margin, and it's otherwise too close to tell if one is within that margin. Signs are counted likewise. A percentage is null where the mean size is within the margin. Agreement between methods doesn't show that they're right.", "quantities": [{"quantity": "Hf 4f7/2 binding energy from the clean face's vacuum level, in eV", "methods_and_checks": ["Plane-wave PAW DFT in VASP 6.6.1, as the difference of total energies with and without a core hole, corrected on a surface for the hole's periodic images. Each functional takes the same structure, which r²SCAN+rVV10 in our DFT code relaxed, mostly from a learned potential's proposal. Each element's binding energies are tied to one measured line, so the functionals' agreement on their size shows little, and it's their changes between members that test them. The runs have a frozen core, and on our test molecules r²SCAN's 2p shifts of Al, Si, P and S were on average 6 to 7% larger than all-electron PySCF's, by up to 0.6 eV, and some metals' were off by as large a share or more. A small shift whose initial- and final-state parts nearly cancel can be off by a larger one. A member with unlike atoms of an element gives the sort that its note names. Unless the quantity names an element, that atom can be of another element from one member to the next, as the one that binds comes first. Outside metals each face has its own zero, its vacuum level, so a change of binding energy between faces includes that of their potentials, and spectra wouldn't show it as it stands. Members can differ in their site and coverage, and their own records have the known errors."], "members": [{"member": "hydroxylated MgO(111), with 13.1 bridging OH per nm²", "note": "4f7/2 of Hf in Hf(NMe2)4, bonded to 4 N, and to O of the surface; its sort is unchecked against measurements", "r²SCAN": 18.77, "HSE06": 18.75, "PBEsol": 18.46}, {"member": "hydroxylated anatase TiO₂(001), with 4.7 terminal OH per nm²", "note": "4f7/2 of Hf in Hf(NMe2)4, bonded to 4 N, and to 2 O of the surface; its sort is unchecked against measurements", "r²SCAN": 21.42, "HSE06": 21.45, "PBEsol": 21.04}, {"member": "hydroxylated wurtzite ZnO(0001), with 5.6 bridging OH per nm²", "note": "4f7/2 of Hf in Hf(NMe2)4, bonded to 4 N, and to 2 O of the surface; its own record has a doubt; its sort is unchecked against measurements", "r²SCAN": 18.55, "HSE06": 18.49, "PBEsol": 18.27}, {"member": "hydroxylated monoclinic ZrO₂(-111), with 4.5 bridging OH per nm²", "note": "4f7/2 of Hf in Hf(NMe2)4, bonded to 4 N, and to 2 O of the surface; its sort is unchecked against measurements", "r²SCAN": 20.46, "HSE06": 20.45, "PBEsol": 20.14}, {"member": "hydroxylated monoclinic HfO₂(-111), with 2.3 terminal OH and 2.3 bridging OH per nm²", "note": "4f7/2 of Hf in Hf(NMe2)4, bonded to 4 N, and to 2 O of the surface; its sort is unchecked against measurements", "r²SCAN": 20.94, "HSE06": 20.95, "PBEsol": 20.59}], "agreement": {"margin": 0.1, "all methods": {"on_each_member's_sign": {"agree": 5, "disagree": 0}, "on_each_pair's_order": {"agree": 10, "disagree": 0}}, "HSE06 against r²SCAN": {"on_each_member's_sign": {"agree": 5, "disagree": 0}, "on_each_pair's_order": {"agree": 10, "disagree": 0}, "mean_difference": -0.01, "mean_absolute_difference_as_percent_of_the_mean_size": 0.1, "mean_absolute_difference_in_changes_between_members_as_percent_of_their_mean_size": 2.7}, "PBEsol against r²SCAN": {"on_each_member's_sign": {"agree": 5, "disagree": 0}, "on_each_pair's_order": {"agree": 10, "disagree": 0}, "mean_difference": -0.328, "mean_absolute_difference_as_percent_of_the_mean_size": 1.6, "mean_absolute_difference_in_changes_between_members_as_percent_of_their_mean_size": 3.0}}}, {"quantity": "shift from free Hf(NMe2)4's Hf bonded to 4 N, in eV", "methods_and_checks": ["Plane-wave PAW DFT in VASP 6.6.1, as the difference of total energies with and without a core hole, corrected on a surface for the hole's periodic images. Each functional takes the same structure, which r²SCAN+rVV10 in our DFT code relaxed, mostly from a learned potential's proposal. Each element's binding energies are tied to one measured line, so the functionals' agreement on their size shows little, and it's their changes between members that test them. The runs have a frozen core, and on our test molecules r²SCAN's 2p shifts of Al, Si, P and S were on average 6 to 7% larger than all-electron PySCF's, by up to 0.6 eV, and some metals' were off by as large a share or more. A small shift whose initial- and final-state parts nearly cancel can be off by a larger one. A member with unlike atoms of an element gives the sort that its note names. Unless the quantity names an element, that atom can be of another element from one member to the next, as the one that binds comes first. Outside metals each face has its own zero, its vacuum level, so a change of binding energy between faces includes that of their potentials, and spectra wouldn't show it as it stands. Members can differ in their site and coverage, and their own records have the known errors."], "members": [{"member": "hydroxylated MgO(111), with 13.1 bridging OH per nm²", "note": "4f7/2 of Hf in Hf(NMe2)4, bonded to 4 N, and to O of the surface; counted from free Hf(NMe2)4's Hf bonded to 4 N; its sort is unchecked against measurements", "r²SCAN": -1.43, "HSE06": -1.43, "PBEsol": -1.46}, {"member": "hydroxylated anatase TiO₂(001), with 4.7 terminal OH per nm²", "note": "4f7/2 of Hf in Hf(NMe2)4, bonded to 4 N, and to 2 O of the surface; counted from free Hf(NMe2)4's Hf bonded to 4 N; its sort is unchecked against measurements", "r²SCAN": 1.23, "HSE06": 1.26, "PBEsol": 1.12}, {"member": "hydroxylated wurtzite ZnO(0001), with 5.6 bridging OH per nm²", "note": "4f7/2 of Hf in Hf(NMe2)4, bonded to 4 N, and to 2 O of the surface; counted from free Hf(NMe2)4's Hf bonded to 4 N; its own record has a doubt; its sort is unchecked against measurements", "r²SCAN": -1.64, "HSE06": -1.69, "PBEsol": -1.65}, {"member": "hydroxylated monoclinic ZrO₂(-111), with 4.5 bridging OH per nm²", "note": "4f7/2 of Hf in Hf(NMe2)4, bonded to 4 N, and to 2 O of the surface; counted from free Hf(NMe2)4's Hf bonded to 4 N; its sort is unchecked against measurements", "r²SCAN": 0.26, "HSE06": 0.26, "PBEsol": 0.22}, {"member": "hydroxylated monoclinic HfO₂(-111), with 2.3 terminal OH and 2.3 bridging OH per nm²", "note": "4f7/2 of Hf in Hf(NMe2)4, bonded to 4 N, and to 2 O of the surface; counted from free Hf(NMe2)4's Hf bonded to 4 N; its sort is unchecked against measurements", "r²SCAN": 0.75, "HSE06": 0.76, "PBEsol": 0.67}], "agreement": {"margin": 0.1, "all methods": {"on_each_member's_sign": {"agree": 5, "disagree": 0}, "on_each_pair's_order": {"agree": 10, "disagree": 0}}, "HSE06 against r²SCAN": {"on_each_member's_sign": {"agree": 5, "disagree": 0}, "on_each_pair's_order": {"agree": 10, "disagree": 0}, "mean_difference": -0.002, "mean_absolute_difference_as_percent_of_the_mean_size": 1.7, "mean_absolute_difference_in_changes_between_members_as_percent_of_their_mean_size": 2.1}, "PBEsol against r²SCAN": {"on_each_member's_sign": {"agree": 5, "disagree": 0}, "on_each_pair's_order": {"agree": 10, "disagree": 0}, "mean_difference": -0.054, "mean_absolute_difference_as_percent_of_the_mean_size": 5.1, "mean_absolute_difference_in_changes_between_members_as_percent_of_their_mean_size": 3.2}}}, {"quantity": "N 1s binding energy from the clean face's vacuum level, in eV", "methods_and_checks": ["Plane-wave PAW DFT in VASP 6.6.1, as the difference of total energies with and without a core hole, corrected on a surface for the hole's periodic images. Each functional takes the same structure, which r²SCAN+rVV10 in our DFT code relaxed, mostly from a learned potential's proposal. Each element's binding energies are tied to one measured line, so the functionals' agreement on their size shows little, and it's their changes between members that test them. The runs have a frozen core, and on our test molecules r²SCAN's 2p shifts of Al, Si, P and S were on average 6 to 7% larger than all-electron PySCF's, by up to 0.6 eV, and some metals' were off by as large a share or more. A small shift whose initial- and final-state parts nearly cancel can be off by a larger one. A member with unlike atoms of an element gives the sort that its note names. Unless the quantity names an element, that atom can be of another element from one member to the next, as the one that binds comes first. Outside metals each face has its own zero, its vacuum level, so a change of binding energy between faces includes that of their potentials, and spectra wouldn't show it as it stands. Members can differ in their site and coverage, and their own records have the known errors."], "members": [{"member": "hydroxylated MgO(111), with 13.1 bridging OH per nm²", "note": "1s of N in Hf(NMe2)4, bonded to 2 C and Hf; the mean of 1 at 400.42 and 3 at 401.12 in r²SCAN; its sort is unchecked against measurements", "r²SCAN": 400.94, "HSE06": 400.96, "PBEsol": 401.12}, {"member": "hydroxylated anatase TiO₂(001), with 4.7 terminal OH per nm²", "note": "1s of N in Hf(NMe2)4, bonded to 2 C and Hf, and to Ti of the surface; its sort is unchecked against measurements", "r²SCAN": 403.34, "HSE06": 403.5, "PBEsol": 403.45}, {"member": "hydroxylated wurtzite ZnO(0001), with 5.6 bridging OH per nm²", "note": "1s of N in Hf(NMe2)4, bonded to 2 C and Hf, and to Zn of the surface; its own record has a doubt; its sort is unchecked against measurements", "r²SCAN": 401.26, "HSE06": 401.28, "PBEsol": 401.45}, {"member": "hydroxylated monoclinic ZrO₂(-111), with 4.5 bridging OH per nm²", "note": "1s of N in Hf(NMe2)4, bonded to 2 C and Hf, and to Zr of the surface; its sort is unchecked against measurements", "r²SCAN": 402.41, "HSE06": 402.48, "PBEsol": 402.6}, {"member": "hydroxylated monoclinic HfO₂(-111), with 2.3 terminal OH and 2.3 bridging OH per nm²", "note": "1s of N in Hf(NMe2)4, bonded to 2 C and Hf, and to Hf of the surface; its sort is unchecked against measurements", "r²SCAN": 402.76, "HSE06": 402.84, "PBEsol": 402.93}], "agreement": {"margin": 0.1, "all methods": {"on_each_member's_sign": {"agree": 5, "disagree": 0}, "on_each_pair's_order": {"agree": 10, "disagree": 0}}, "HSE06 against r²SCAN": {"on_each_member's_sign": {"agree": 5, "disagree": 0}, "on_each_pair's_order": {"agree": 10, "disagree": 0}, "mean_difference": 0.07, "mean_absolute_difference_as_percent_of_the_mean_size": 0.0, "mean_absolute_difference_in_changes_between_members_as_percent_of_their_mean_size": 5.4}, "PBEsol against r²SCAN": {"on_each_member's_sign": {"agree": 5, "disagree": 0}, "on_each_pair's_order": {"agree": 10, "disagree": 0}, "mean_difference": 0.168, "mean_absolute_difference_as_percent_of_the_mean_size": 0.0, "mean_absolute_difference_in_changes_between_members_as_percent_of_their_mean_size": 2.9}}}, {"quantity": "shift from free Hf(NMe2)4's N bonded to 2 C and Hf, in eV", "methods_and_checks": ["Plane-wave PAW DFT in VASP 6.6.1, as the difference of total energies with and without a core hole, corrected on a surface for the hole's periodic images. Each functional takes the same structure, which r²SCAN+rVV10 in our DFT code relaxed, mostly from a learned potential's proposal. Each element's binding energies are tied to one measured line, so the functionals' agreement on their size shows little, and it's their changes between members that test them. The runs have a frozen core, and on our test molecules r²SCAN's 2p shifts of Al, Si, P and S were on average 6 to 7% larger than all-electron PySCF's, by up to 0.6 eV, and some metals' were off by as large a share or more. A small shift whose initial- and final-state parts nearly cancel can be off by a larger one. A member with unlike atoms of an element gives the sort that its note names. Unless the quantity names an element, that atom can be of another element from one member to the next, as the one that binds comes first. Outside metals each face has its own zero, its vacuum level, so a change of binding energy between faces includes that of their potentials, and spectra wouldn't show it as it stands. Members can differ in their site and coverage, and their own records have the known errors."], "members": [{"member": "hydroxylated MgO(111), with 13.1 bridging OH per nm²", "note": "1s of N in Hf(NMe2)4, bonded to 2 C and Hf; the mean of 1 at -2.54 and 3 at -1.84 in r²SCAN; counted from free Hf(NMe2)4's N bonded to 2 C and Hf; its sort is unchecked against measurements", "r²SCAN": -2.02, "HSE06": -2.04, "PBEsol": -2.01}, {"member": "hydroxylated anatase TiO₂(001), with 4.7 terminal OH per nm²", "note": "1s of N in Hf(NMe2)4, bonded to 2 C and Hf, and to Ti of the surface; counted from free Hf(NMe2)4's N bonded to 2 C and Hf; its sort is unchecked against measurements", "r²SCAN": 0.38, "HSE06": 0.5, "PBEsol": 0.32}, {"member": "hydroxylated wurtzite ZnO(0001), with 5.6 bridging OH per nm²", "note": "1s of N in Hf(NMe2)4, bonded to 2 C and Hf, and to Zn of the surface; counted from free Hf(NMe2)4's N bonded to 2 C and Hf; its own record has a doubt; its sort is unchecked against measurements", "r²SCAN": -1.7, "HSE06": -1.72, "PBEsol": -1.68}, {"member": "hydroxylated monoclinic ZrO₂(-111), with 4.5 bridging OH per nm²", "note": "1s of N in Hf(NMe2)4, bonded to 2 C and Hf, and to Zr of the surface; counted from free Hf(NMe2)4's N bonded to 2 C and Hf; its sort is unchecked against measurements", "r²SCAN": -0.55, "HSE06": -0.52, "PBEsol": -0.53}, {"member": "hydroxylated monoclinic HfO₂(-111), with 2.3 terminal OH and 2.3 bridging OH per nm²", "note": "1s of N in Hf(NMe2)4, bonded to 2 C and Hf, and to Hf of the surface; counted from free Hf(NMe2)4's N bonded to 2 C and Hf; its sort is unchecked against measurements", "r²SCAN": -0.2, "HSE06": -0.16, "PBEsol": -0.2}], "agreement": {"margin": 0.1, "all methods": {"on_each_member's_sign": {"agree": 5, "disagree": 0}, "on_each_pair's_order": {"agree": 10, "disagree": 0}}, "HSE06 against r²SCAN": {"on_each_member's_sign": {"agree": 5, "disagree": 0}, "on_each_pair's_order": {"agree": 10, "disagree": 0}, "mean_difference": 0.03, "mean_absolute_difference_as_percent_of_the_mean_size": 4.7, "mean_absolute_difference_in_changes_between_members_as_percent_of_their_mean_size": 5.4}, "PBEsol against r²SCAN": {"on_each_member's_sign": {"agree": 5, "disagree": 0}, "on_each_pair's_order": {"agree": 10, "disagree": 0}, "mean_difference": -0.002, "mean_absolute_difference_as_percent_of_the_mean_size": 2.3, "mean_absolute_difference_in_changes_between_members_as_percent_of_their_mean_size": 2.9}}}, {"quantity": "C 1s binding energy from the clean face's vacuum level, in eV", "methods_and_checks": ["Plane-wave PAW DFT in VASP 6.6.1, as the difference of total energies with and without a core hole, corrected on a surface for the hole's periodic images. Each functional takes the same structure, which r²SCAN+rVV10 in our DFT code relaxed, mostly from a learned potential's proposal. Each element's binding energies are tied to one measured line, so the functionals' agreement on their size shows little, and it's their changes between members that test them. The runs have a frozen core, and on our test molecules r²SCAN's 2p shifts of Al, Si, P and S were on average 6 to 7% larger than all-electron PySCF's, by up to 0.6 eV, and some metals' were off by as large a share or more. A small shift whose initial- and final-state parts nearly cancel can be off by a larger one. A member with unlike atoms of an element gives the sort that its note names. Unless the quantity names an element, that atom can be of another element from one member to the next, as the one that binds comes first. Outside metals each face has its own zero, its vacuum level, so a change of binding energy between faces includes that of their potentials, and spectra wouldn't show it as it stands. Members can differ in their site and coverage, and their own records have the known errors."], "members": [{"member": "hydroxylated MgO(111), with 13.1 bridging OH per nm²", "note": "1s of C in Hf(NMe2)4, bonded to 3 H and N; the mean of 2 at 288.51 and 6 at 289.06 in r²SCAN; its sort is unchecked against measurements", "r²SCAN": 288.92, "HSE06": 288.93, "PBEsol": 288.9}, {"member": "hydroxylated anatase TiO₂(001), with 4.7 terminal OH per nm²", "note": "1s of C in Hf(NMe2)4, bonded to 3 H and N; its sort is unchecked against measurements", "r²SCAN": 290.83, "HSE06": 290.86, "PBEsol": 290.79}, {"member": "hydroxylated wurtzite ZnO(0001), with 5.6 bridging OH per nm²", "note": "1s of C in Hf(NMe2)4, bonded to 3 H and N; the mean of 4 at 288.28 and 4 at 288.53 in r²SCAN; its own record has a doubt; its sort is unchecked against measurements", "r²SCAN": 288.41, "HSE06": 288.39, "PBEsol": 288.42}, {"member": "hydroxylated monoclinic ZrO₂(-111), with 4.5 bridging OH per nm²", "note": "1s of C in Hf(NMe2)4, bonded to 3 H and N; its sort is unchecked against measurements", "r²SCAN": 289.85, "HSE06": 289.87, "PBEsol": 289.82}, {"member": "hydroxylated monoclinic HfO₂(-111), with 2.3 terminal OH and 2.3 bridging OH per nm²", "note": "1s of C in Hf(NMe2)4, bonded to 3 H and N; its sort is unchecked against measurements", "r²SCAN": 290.22, "HSE06": 290.23, "PBEsol": 290.2}], "agreement": {"margin": 0.1, "all methods": {"on_each_member's_sign": {"agree": 5, "disagree": 0}, "on_each_pair's_order": {"agree": 10, "disagree": 0}}, "HSE06 against r²SCAN": {"on_each_member's_sign": {"agree": 5, "disagree": 0}, "on_each_pair's_order": {"agree": 10, "disagree": 0}, "mean_difference": 0.01, "mean_absolute_difference_as_percent_of_the_mean_size": 0.0, "mean_absolute_difference_in_changes_between_members_as_percent_of_their_mean_size": 1.8}, "PBEsol against r²SCAN": {"on_each_member's_sign": {"agree": 5, "disagree": 0}, "on_each_pair's_order": {"agree": 10, "disagree": 0}, "mean_difference": -0.02, "mean_absolute_difference_as_percent_of_the_mean_size": 0.0, "mean_absolute_difference_in_changes_between_members_as_percent_of_their_mean_size": 1.8}}}, {"quantity": "shift from free Hf(NMe2)4's C bonded to 3 H and N, in eV", "methods_and_checks": ["Plane-wave PAW DFT in VASP 6.6.1, as the difference of total energies with and without a core hole, corrected on a surface for the hole's periodic images. Each functional takes the same structure, which r²SCAN+rVV10 in our DFT code relaxed, mostly from a learned potential's proposal. Each element's binding energies are tied to one measured line, so the functionals' agreement on their size shows little, and it's their changes between members that test them. The runs have a frozen core, and on our test molecules r²SCAN's 2p shifts of Al, Si, P and S were on average 6 to 7% larger than all-electron PySCF's, by up to 0.6 eV, and some metals' were off by as large a share or more. A small shift whose initial- and final-state parts nearly cancel can be off by a larger one. A member with unlike atoms of an element gives the sort that its note names. Unless the quantity names an element, that atom can be of another element from one member to the next, as the one that binds comes first. Outside metals each face has its own zero, its vacuum level, so a change of binding energy between faces includes that of their potentials, and spectra wouldn't show it as it stands. Members can differ in their site and coverage, and their own records have the known errors."], "members": [{"member": "hydroxylated MgO(111), with 13.1 bridging OH per nm²", "note": "1s of C in Hf(NMe2)4, bonded to 3 H and N; the mean of 2 at -2.40 and 6 at -1.86 in r²SCAN; counted from free Hf(NMe2)4's C bonded to 3 H and N (the mean of 8 such atoms, at 290.92 eV in r²SCAN, which lie from 290.85 to 290.98); its sort is unchecked against measurements", "r²SCAN": -1.99, "HSE06": -2.01, "PBEsol": -1.99}, {"member": "hydroxylated anatase TiO₂(001), with 4.7 terminal OH per nm²", "note": "1s of C in Hf(NMe2)4, bonded to 3 H and N; counted from free Hf(NMe2)4's C bonded to 3 H and N (the mean of 8 such atoms, at 290.92 eV in r²SCAN, which lie from 290.85 to 290.98); its sort is unchecked against measurements", "r²SCAN": -0.08, "HSE06": -0.08, "PBEsol": -0.1}, {"member": "hydroxylated wurtzite ZnO(0001), with 5.6 bridging OH per nm²", "note": "1s of C in Hf(NMe2)4, bonded to 3 H and N; the mean of 4 at -2.64 and 4 at -2.38 in r²SCAN; counted from free Hf(NMe2)4's C bonded to 3 H and N (the mean of 8 such atoms, at 290.92 eV in r²SCAN, which lie from 290.85 to 290.98); its own record has a doubt; its sort is unchecked against measurements", "r²SCAN": -2.51, "HSE06": -2.55, "PBEsol": -2.47}, {"member": "hydroxylated monoclinic ZrO₂(-111), with 4.5 bridging OH per nm²", "note": "1s of C in Hf(NMe2)4, bonded to 3 H and N; counted from free Hf(NMe2)4's C bonded to 3 H and N (the mean of 8 such atoms, at 290.92 eV in r²SCAN, which lie from 290.85 to 290.98); its sort is unchecked against measurements", "r²SCAN": -1.07, "HSE06": -1.07, "PBEsol": -1.07}, {"member": "hydroxylated monoclinic HfO₂(-111), with 2.3 terminal OH and 2.3 bridging OH per nm²", "note": "1s of C in Hf(NMe2)4, bonded to 3 H and N; counted from free Hf(NMe2)4's C bonded to 3 H and N (the mean of 8 such atoms, at 290.92 eV in r²SCAN, which lie from 290.85 to 290.98); its sort is unchecked against measurements", "r²SCAN": -0.7, "HSE06": -0.71, "PBEsol": -0.7}], "agreement": {"margin": 0.1, "all methods": {"on_each_member's_sign": {"agree": 4, "disagree": 0, "too_close_to_tell": 1}, "on_each_pair's_order": {"agree": 10, "disagree": 0}}, "HSE06 against r²SCAN": {"on_each_member's_sign": {"agree": 4, "disagree": 0, "too_close_to_tell": 1}, "on_each_pair's_order": {"agree": 10, "disagree": 0}, "mean_difference": -0.014, "mean_absolute_difference_as_percent_of_the_mean_size": 1.1, "mean_absolute_difference_in_changes_between_members_as_percent_of_their_mean_size": 1.6}, "PBEsol against r²SCAN": {"on_each_member's_sign": {"agree": 4, "disagree": 0, "too_close_to_tell": 1}, "on_each_pair's_order": {"agree": 10, "disagree": 0}, "mean_difference": 0.004, "mean_absolute_difference_as_percent_of_the_mean_size": 0.9, "mean_absolute_difference_in_changes_between_members_as_percent_of_their_mean_size": 2.0}}}, {"quantity": "shift from the substrate's own line, of a surface atom that the species has changed, in eV", "methods_and_checks": ["Plane-wave PAW DFT in VASP 6.6.1, as the difference of total energies with and without a core hole, corrected on a surface for the hole's periodic images. Each functional takes the same structure, which r²SCAN+rVV10 in our DFT code relaxed, mostly from a learned potential's proposal. Each element's binding energies are tied to one measured line, so the functionals' agreement on their size shows little, and it's their changes between members that test them. The runs have a frozen core, and on our test molecules r²SCAN's 2p shifts of Al, Si, P and S were on average 6 to 7% larger than all-electron PySCF's, by up to 0.6 eV, and some metals' were off by as large a share or more. A small shift whose initial- and final-state parts nearly cancel can be off by a larger one. A member with unlike atoms of an element gives the sort that its note names. Unless the quantity names an element, that atom can be of another element from one member to the next, as the one that binds comes first. Outside metals each face has its own zero, its vacuum level, so a change of binding energy between faces includes that of their potentials, and spectra wouldn't show it as it stands. Members can differ in their site and coverage, and their own records have the known errors."], "members": [{"member": "hydroxylated MgO(111), with 13.1 bridging OH per nm²", "note": "1s of surface O bonded to H and 3 Mg, and to Hf of the species; its sort is unchecked against measurements", "r²SCAN": 1.8, "HSE06": 1.86, "PBEsol": 1.58}, {"member": "hydroxylated anatase TiO₂(001), with 4.7 terminal OH per nm²", "note": "2p3/2 of surface Ti bonded to 5 O, and to N of the species; its own record has a doubt; its sort is unchecked against measurements. Its energy was slow to settle, probably as electrons drifted into a level that the hole pulls down, so every functional's value may include some or all of that transfer.", "HSE06": -0.41, "PBEsol": -0.31}, {"member": "hydroxylated wurtzite ZnO(0001), with 5.6 bridging OH per nm²", "note": "2p3/2 of surface Zn bonded to 3 O, and to N of the species; its own record has a doubt; its sort is unchecked against measurements. Its polar slab has a field that, by a PBEsol test of one ending, lowers the top's lines against the substrate's own by roughly 0.2 eV, which can be most of a shift.", "r²SCAN": 0.08, "HSE06": 0.11, "PBEsol": 0.01}, {"member": "hydroxylated monoclinic ZrO₂(-111), with 4.5 bridging OH per nm²", "note": "3d5/2 of surface Zr bonded to 6 O, and to N of the species; the mean of 1 at -0.08 and 1 at 0.23 in r²SCAN; its sort is unchecked against measurements", "r²SCAN": 0.07, "HSE06": 0.1, "PBEsol": 0.06}, {"member": "hydroxylated monoclinic HfO₂(-111), with 2.3 terminal OH and 2.3 bridging OH per nm²", "note": "4f7/2 of surface Hf bonded to 6 O, and to N of the species; its sort is unchecked against measurements", "r²SCAN": -0.04, "HSE06": -0.02, "PBEsol": -0.06}]}]}